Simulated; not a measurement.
{"formula": "Y6UO12", "space_group": "R-3", "property": "quasiparticle band gap", "method": {"name": "G₀W₀ from r²SCAN with the DFT code's correction for the incomplete basis, without phonons or spin–orbit coupling, but for the values that name the coupling", "program": "The DFT code, with the basis correction from", "known_error": "In our tests on 2 compounds of Ce, G₀W₀ from r²SCAN with the basis correction and the self-energy's diagonal alone was 0.5 eV (382%) wider than the one measured band gap, of 0.13 eV. It lay 0.07 eV below one measured optical gap (2%), which an exciton can lower. Spin–orbit coupling was included in those tests. No compound of uranium was in those tests."}, "notes": ["For the gap with spin–orbit coupling, each band edge is moved as the coupling moves it in r²SCAN.", "Excitons absorb light below this gap: by some tens of meV in a covalent semiconductor, by up to several tenths of an eV in an oxide, and by 1 to 4 eV where molecular ions or separate groups, such as NO₂⁻ or VO₄³⁻, hold them.", "Coordinates of k are in the reciprocal axes of the conventional cell."], "values": {"band_gap_eV": 4.04, "gap_type": "indirect, but nearly direct", "valence_top_at": "near k = (0.54, 0.28, 0.07)", "conduction_bottom_at": "zone-boundary point k = (0, 1, 0.5)", "least_direct_gap_eV": 4.07, "least_direct_gap_at": "near k = (0.6, 0.27, 0.03)", "numerical_error_eV": 0.25, "quasiparticle_weight_at_valence_top": 0.77, "quasiparticle_weight_at_conduction_bottom": 0.71, "gap_between_the_same_states_in_r²SCAN_eV": 2.17, "gap_between_the_same_states_with_bare_exchange_eV": null, "band_gap_with_spin_orbit_eV": 3.87, "valence_top_with_spin_orbit_at": "Γ", "least_direct_gap_with_spin_orbit_eV": 3.91}, "structure": {"cell": {"a": 9.945, "c": 9.373}, "sites": [["Y", "18f", 0.0376, 0.2511, 0.6417], ["U", "3a", 0, 0, 0], ["O", "18f", 0.03, 0.2205, 0.3978], ["O", "18f", 0.0358, 0.1958, 0.887]], "relaxed_in": "r²SCAN", "starting_structure": "a calculated one from the Materials Project"}, "ground_state": {"method": "r²SCAN", "program": "dft", "energy_above_hull_meV_per_atom": 0, "band_gap_eV": 2.17, "band_gap_with_spin_orbit_eV": 2.02, "magnetic_order": "none"}, "notes_on_the_results": {"notes": ["Other k-points, in another valley or along a flat band, lie so near an edge in energy that whether the gap is direct is too close to tell. Taken at face value, the conduction band is 0.03 eV higher at the zone-boundary point k = (0.5, 0.5, 0) than at the zone-boundary point k = (0, 1, 0.5).", "On 27 k-points, with the screening and the empty bands cut off at 100 eV, G₀W₀'s gap is an unconverged 4.45 eV between the final edge states. Extrapolating the mesh, from 8 and 27 points, changes that by 0.00 eV. The DFT code's own correction for the incomplete basis, taken from two further runs on that finer mesh, one without it and one with it and with the program's own choice of bands and screening cutoff, changes it by −0.40 eV. An edge lies between the mesh's points, where the correction is interpolated. The numerical error is about ±0.25 eV, mostly from the basis. The basis's share of that error isn't measured for this crystal, but is taken as 40% of the correction, and at least 0.25 eV.", "An edge lies at a k-point that only the coarser mesh has, so the gap with bare exchange isn't given.", "The compact f levels of uranium converge very slowly with the basis in GW, so where they form a band edge, the gap rests on the DFT code's correction for that basis, and may be off by a few tenths of an eV. Its accuracy isn't established for uranium, where the error may be larger.", "An empty f level of uranium may form the conduction bottom.", "As is usual, this G₀W₀ takes only the self-energy's diagonal, and linearises the quasiparticle equation. The weights Z are from the runs without the basis correction.", "The DFT code gives the quasiparticle levels and their correction for the basis, and our own scripts extrapolate them in k-points and interpolate them onto a denser mesh of k-points."]}, "run_times": {"this_property": ["G₀W₀@r²SCAN quasiparticle energies with their ground state (19 atoms, 2×2×2 k-mesh, 684 bands, 100 eV screening cutoff): 53 s on 4 vCPUs (Intel Xeon).", "G₀W₀@r²SCAN quasiparticle energies with their ground state (19 atoms, 3×3×3 k-mesh, 684 bands, 100 eV screening cutoff): 23 s on 16 vCPUs (AMD EPYC).", "r²SCAN single point with band energies (19 atoms, 54 k-points, bands at 5 k-points): 18 s on 4 vCPUs (Intel Xeon).", "G₀W₀@r²SCAN quasiparticle energies without the basis correction, with their ground state (19 atoms, 3×3×3 k-mesh, 684 bands, 100 eV screening cutoff): 96 s on 16 vCPUs (Intel Xeon).", "G₀W₀@r²SCAN quasiparticle energies with the basis correction, with their ground state (19 atoms, 3×3×3 k-mesh, 489 bands, 100 eV screening cutoff): 2.9 min on 16 vCPUs (Intel Xeon).", "r²SCAN+SOC single point with band energies (19 atoms, 54 k-points, with a search for the band edges over many further k-points): 15 s on 16 vCPUs (Intel Xeon).", "Together these used 87 vCPU-minutes."]}}